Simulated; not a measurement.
{"formula": "Hf3ZrN", "space_group": "Immm", "property": "optical response and colour of a metal", "method": {"name": "r²SCAN", "program": "dft", "known_error": "In our tests on 21 metals, its reflectance near 633 nm missed the measured one by 4 percentage points in the median, but by 19 to 28 in copper, TiN and AuAl₂, and in an earlier test by 38 in VN."}, "notes": ["The spectrum is that of independent particles, without local fields or spin–orbit coupling. The free electrons' damping isn't calculated, but taken as 0.1 eV. The transitions between bands are smeared by 0.1 eV, and their lifetimes, which would smooth peaks and dips, are left out.", "A reflectance is a flat surface's at normal incidence, and the colour is that of its mirror reflection in daylight. They and ε are means over polarisations. The film is free-standing and has that mean ε, and the sunlight is AM1.5G. The sphere is far smaller than the wavelength, and a value for a range is a mean over photon energy.", "The lowest plasmon is taken as the first energy at which ε₁ rises through zero with an ε₂ under 2, or under 5 if that zero is sharp. The strongest peak of energy loss can lie far higher. Over 8 eV ε₁ often grazes zero, so the plasmon can be many eV wide, and another zero could have counted. Its energy hasn't been tested against measurement."], "caution": "The crystal's structure or ground state is in some doubt; see the notes after the results.", "values": {"unscreened_plasma_energy_of_free_electrons_eV": 3.29, "polarisation_of_plasmon_and_onset": "none, as they are those of the mean ε", "lowest_plasmon_eV": 17.05, "interband_onset_eV": null, "reflectance_percent": {"450 nm": 48, "550 nm": 53, "633 nm": 56, "650 nm": 57}, "permittivity_at_633_nm": {"ε1": -2.9, "ε2": 19}, "interband_ε2": {"0.5 eV": 66, "0.75 eV": 55, "1 eV": 41, "1.25 eV": 28, "1.5 eV": 22, "2 eV": 18, "3 eV": 12, "5 eV": 6.4}, "plasmonic_quality_−ε1/ε2_at_633_nm": 0.15, "colour_CIELAB": {"L*": 78, "a*": 0, "b*": 4, "C*": 4}, "sunlight_absorbed_by_an_opaque_piece_percent": 42, "daylight_through_a_10_nm_film_percent": 27, "width_of_hyperbolic_range_eV": 0.0, "absorption_of_a_small_sphere_in_water_um2_per_um3": {"400 to 700 nm": 18, "700 to 1350 nm": 5.3}, "mean_interband_ε2_from_800_to_2500_nm": 41}, "structure": {"cell": {"a": 6.28, "b": 6.377, "c": 9.265}, "sites": [["Hf", "4e", 0.2507, 0, 0], ["Hf", "8l", 0, 0.2522, 0.2439], ["Zr", "4f", 0.2483, 0.5, 0], ["N", "4g", 0, 0.2435, 0]], "relaxed_in": "r²SCAN", "starting_structure": "a calculated one from the Alexandria database"}, "ground_state": {"method": "r²SCAN", "program": "dft", "energy_above_hull_meV_per_atom": 112, "magnetic_order": "none"}, "notes_on_the_results": {"notes": ["The free electrons' plasma energy is 3.29 eV (3.2 along a, 3.3 along b and 3.4 along c). The mean ε₁ first rises through zero at 4.57 eV, but with an ε₂ of 6.4 that is too damped to count as a plasmon. The lowest zero that is sharp, or has little loss, is the plasmon at 17.05 eV.", "Up to 8 eV, the mean ε₂ of the transitions between bands has a local peak of 7.7 at 6.4 eV. It is already over 1 at 0.3 eV, the lowest energy that is looked at, so no onset is given. A clear window, in which it stays under 1 just above the plasmon, is looked for only where the plasmon lies under 5 eV.", "At 633 nm, by axis, ε is −3.3 + 20i along a, 0.54 + 20i along b and −5.8 + 16i along c. Depending on the polarisation, it reflects 57% along a, 54% along b and 58% along c, a contrast of 5 points by the unrounded values.", "The absorption of a small sphere of it in water has no strong, clear peak between 0.5 and 5 eV, but rises to 54 μm² per μm³ by 5 eV. The sphere's plasmon needs ε₁ near −3.5 and a small ε₂.", "From 1.25 eV to 2.76 eV, ε₁ is negative for one polarisation and positive for another, and that is the widest of several such stretches. But to count as hyperbolic it has to be larger in size than ε₂ in both, and no such range is 0.05 eV wide. Within that stretch it comes nearest at 1.72 eV, where ε is −2.8 + 22i along a, 3.2 + 21i along b and −6.1 + 21i along c.", "The remaining notes are on the crystal's structure and ground state.", "Another structure of this formula, one from Alexandria in space group Cm, lies 74 meV per atom below the crystal."]}, "run_times": {"this_property": ["r²SCAN single point with independent-particle optics (10 atoms, 7×7×7 k-mesh, 193 bands, k·p interpolation between the k-points): 4.2 min on 4 vCPUs (Intel Xeon)."]}}